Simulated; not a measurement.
{"formula": "La2PtP", "space_group": "R-3m", "property": "electric field gradients and quadrupole couplings", "method": {"name": "r²SCAN+rVV10", "program": "dft", "known_error": "In our tests on 74 crystals, 83 quadrupole couplings of various elements lay typically 10% from the measured ones, and within 25% four times in five, though small ones can be far off."}, "notes": ["The gradients are for atoms at rest. Vzz is the tensor's principal value of largest size. A coupling is the size of eQVzz/h, for the isotope's tabulated quadrupole moment Q (Stone, IAEA, INDC(NDS)-0833, 2021).", "Spin–orbit coupling is left out, which can move the gradients at and beside Pt. In our tests it moved some heavy elements' by next to nothing, and Bi's in Bi₂Se₃ by over half."], "caution": "Some of these results are doubtful; see the notes after them.", "structure": {"cell": {"a": 4.188, "c": 21.415}, "sites": [["La", "6c", 0, 0, 0.2494], ["Pt", "3a", 0, 0, 0], ["P", "3b", 0, 0, 0.5]], "relaxed_in": "r²SCAN+rVV10", "starting_structure": "a calculated one from the Alexandria database"}, "values": {"sites": {"La": {"Vzz_1e21_V_per_m2": -2.77, "asymmetry": 0.0, "Vzz_axis": "along c", "isotope": "139La", "quadrupole_coupling_size_MHz": 13.8, "highest_NQR_line_MHz": 2.96}, "Pt": {"Vzz_1e21_V_per_m2": null}, "P": {"Vzz_1e21_V_per_m2": 0.57, "asymmetry": 0.0}}}, "ground_state": {"method": "r²SCAN+rVV10", "program": "dft", "energy_above_hull_meV_per_atom": 122, "magnetic_order": "none"}, "notes_on_the_results": {"notes": ["In 10²¹ V/m², Vzz comes out as +0.86 (asymmetry 0.00) at Pt. That isn't given as a value, since it's what is left of large parts that cancel, on which our codes have disagreed.", "At P, a coarser mesh of k-points may change the gradient by up to a quarter, or by 0.04 × 10²¹ V/m² where it is small."]}, "run_times": {"this_property": ["r²SCAN+rVV10 single point with electric field gradients, 2 runs (4 atoms): 12 s (4,000 k-points) and 15 s (10,584 k-points) on 16 vCPUs (AMD EPYC)."]}}